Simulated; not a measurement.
{"formula": "Ba2TmRuO6", "space_group": "Fm-3m", "property": "band gap and magnetic moments under pressure", "method": {"name": "r²SCAN, from cells of slightly less and more volume with the shape and atoms relaxed, at 0 K", "program": "our DFT code", "known_error": "In our tests of r²SCAN on nine mostly stiff crystals without moments, the gap's dE/d ln V was on average 1.0 eV from the measured one and its dE/dP 7 meV per GPa, though a soft crystal's error per GPa can be many times that, and those tests say nothing of a magnet's slopes; none of those tests used our PAW files with 4f in the core."}, "notes": ["With 4f held in the core, the band edges are those of the other electrons, and the real crystal may have a 4f level between them.", "The remaining notes are on the crystal's structure and ground state.", "Tm is calculated as trivalent, with its 4f electrons held in the core, so their moment and levels are left out. Its PAW file is pslibrary's, regenerated with an added f projector that was set by agreement with VASP.", "Tm's empty 4f level may really lie below the conduction band, and narrow the gap.", "r²SCAN can choose the wrong magnetic order, or give one to a crystal that really has none."], "caution": "The crystal's structure or ground state is in some doubt; see the notes after the results.", "structure": {"cell": {"a": 8.291}, "sites": [["Ba", "8c", 0.25, 0.25, 0.25], ["Tm", "4a", 0, 0, 0], ["Ru", "4b", 0.5, 0.5, 0.5], ["O", "24e", 0.2637, 0, 0]], "relaxed_in": "r²SCAN", "starting_structure": "a calculated one from the Materials Project"}, "values": {"gap_slope_with_pressure_meV_per_GPa": -9.2, "gap_slope_with_log_volume_eV": 1.43, "least_direct_gap_slope_with_log_volume_eV": 1.23, "log_moment_slope_with_log_volume": 0.16, "hydrostatic_bulk_modulus_GPa": 155}, "ground_state": {"method": "r²SCAN", "program": "our DFT code", "energy_above_hull_meV_per_atom": 0, "band_gap_eV": 0.91, "magnetic_order_without_4f_moments": "antiferromagnetic"}, "notes_on_the_results": {"notes": ["With 2% less and more volume (steps of 0.02 in ln V), and the shape and atoms relaxed, in the same magnetic order, the pressure changes by +3.25 and −2.97 GPa, which is a bulk modulus of 155 GPa.", "The r²SCAN gap changes by −30 meV when squeezed and by +28 meV when stretched, so dE/d ln V is 1.43 eV and dE/dP is −9.2 meV per GPa.", "The least direct gap changes by −26 meV when squeezed and by +24 meV when stretched, so its dE/d ln V is 1.23 eV and its dE/dP is −7.9 meV per GPa.", "The integral of the spin density's size, which is 0.30 μB per atom, changes by −0.33% when squeezed and by +0.32% when stretched, so d ln m/d ln V is 0.16.", "The remaining notes are on the crystal's structure and ground state.", "Without a U, the gap in r²SCAN of a compound with moments on an open d shell can be several times too narrow.", "The ground state leaves out spin–orbit coupling, which is strong on Ru, and can change or remove the moments, and with them the order and any gap."]}, "run_times": {"this_property": ["Our DFT code, r²SCAN relaxation in a fixed cell, 5 runs (20 atoms, 150 k-points, spin-polarised): from 16 s (1 step) to 34 s (3 steps) on 16 vCPUs (AMD EPYC), summing to 1.9 min.", "Our DFT code, r²SCAN single point with band energies, 3 runs (20 atoms, 150 k-points, bands at 17 k-points, spin-polarised): 15 to 24 s each on 16 vCPUs (AMD EPYC), summing to 56 s.", "Together these used 46 vCPU-minutes."]}}